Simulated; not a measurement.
{"formula": "BaAg2SnSe2S2", "space_group": "C2", "property": "piezoelectric response", "method": {"name": "r²SCAN+rVV10, from the Berry phases and stresses of strained cells, the Born charges and the vibrations at Γ, at 0 K, with the response to a field in r²SCAN", "program": "dft", "known_error": "In our tests of r²SCAN on three crystals like wurtzite, d₃₃ was 2 to 20% from the measured one, and a soft crystal's coefficients, or those whose electrons' and atoms' parts largely cancel, can be much further off."}, "notes": ["The coefficients are the independent ones of one domain, in Voigt's notation, with x along a and y in the plane of a and b. e is for a held strain, and d for a free crystal. Both change sign in the inverted crystal.", "The values leave out spin–orbit coupling.", "The remaining notes are on the crystal's structure and ground state.", "r²SCAN+rVV10 puts Cu's and Ag's filled d levels too high, so such a compound's gap is typically 0.6 to 1.1 eV too narrow, and can close."], "values": {"largest_longitudinal_e_C_per_m2": 0.18, "largest_longitudinal_d_pC_per_N": 5.5, "largest_shear_d_pC_per_N": 10.4, "size_of_hydrostatic_d_pC_per_N": 1.0, "largest_longitudinal_g_mV_m_per_N": 51.0, "largest_thickness_coupling_k2_percent": 0.5, "largest_shear_thickness_coupling_k2_percent": 1.2, "largest_clamped_film_e31f_C_per_m2": 0.26, "largest_harvesting_figure_GPa": 0.53, "e_C_per_m2": {"e14": 0.03, "e16": -0.14, "e21": -0.22, "e22": 0.06, "e23": 0.08, "e25": -0.02, "e34": 0.07, "e36": -0.04}, "d_pC_per_N": {"d14": 0.3, "d16": -8.5, "d21": -7.2, "d22": 3.6, "d23": 2.6, "d25": -1.5, "d34": 3.6, "d36": -2.0}, "elastic_constants_GPa": {"C11": 60.9, "C12": 31.5, "C13": 34.1, "C22": 51.1, "C23": 33.7, "C33": 72.6, "C44": 18.8, "C55": 20.6, "C66": 15.9, "C15": -9.8, "C25": -7.9, "C35": -11.0, "C46": -2.6}}, "structure": {"cell": {"a": 10.749, "b": 7.295, "c": 7, "beta": 130.13}, "sites": [["Ag", "4c", 0.183, 0, 0.1677], ["Ba", "2a", 0, 0.4966, 0], ["Sn", "2b", 0, 0.0166, 0.5], ["Se", "4c", 0.1719, 0.8072, 0.465], ["S", "4c", 0.1713, 0.2009, 0.8723]], "relaxed_in": "r²SCAN+rVV10", "starting_structure": "a calculated one from the Open Quantum Materials Database"}, "ground_state": {"method": "r²SCAN+rVV10", "program": "dft", "energy_above_hull_meV_per_atom": 4, "magnetic_order": "none"}, "notes_on_the_results": {"notes": ["The longitudinal e is largest in size along (x, y, z) = (0.84, 0.55, 0.04), at −0.18 C/m². Of that, +0.28 comes from the electrons with the atoms held, and −0.46 from the atoms' shifts.", "A plate's most nearly longitudinal thickness vibration has a coupling k² of up to 0.5%, with the plate's normal along (x, y, z) = (0.83, 0.53, 0.17). Along it, the static permittivity with the cell held is 11.9, and the stiffness against stretching is 56 GPa. A shear thickness vibration's k² is up to 1.2%, with the normal along (x, y, z) = (0.99, 0.00, 0.10). Its motion is along (x, y, z) = (0.00, 1.00, 0.00), with an e of 0.13 C/m² in size and a stiffness at zero field of 15.4 GPa. The static permittivity along that normal is 11.2.", "In a film that its substrate holds in the plane, the transverse coefficient e₃₁,f, which is the charge on its faces for a stretch in the plane, is up to 0.26 C/m² in size, with the film's normal along b. With that normal, e₃₁,f is −0.26 C/m² for a stretch along (x, y, z) = (1.00, 0.00, 0.03), against +0.04 for one across that. Of the −0.26, +0.21 comes from the electrons with the atoms held, and −0.47 from the atoms' shifts. The harvesting figure e₃₁,f²/ε is up to 0.53 GPa, with the normal along b, where the film's relative permittivity is 14.2.", "In size, the largest longitudinal d is 5.5 pC/N, along (x, y, z) = (0.85, 0.52, 0.06). The largest voltage coefficient g of a plate with electrodes on its faces, which is d over the free crystal's permittivity, both along its normal, is 51.0 mV m/N, along (x, y, z) = (0.86, 0.50, 0.09). The largest shear coefficient of any cut is 10.4 pC/N in size, with the field along (x, y, z) = (0.50, 0.84, 0.20), and the shear in a plane that contains the field. The hydrostatic coefficient, which is the polarisation that an equal pressure on all sides gives, is 1.0 pC/N in size. For a field along the polar axis, in whichever sense gives the larger result, the least of the three principal strain coefficients is −3.6 pC/N."]}, "run_times": {"this_property": ["r²SCAN+rVV10 finite-difference Γ-point phonons with their ground state (8 atoms, 108 k-points): 1.8 min on 16 vCPUs (AMD EPYC).", "r²SCAN DFPT permittivity and Born charges with their ground state (8 atoms, 108 k-points, further k-points of its own for the field's response): 39 s on 16 vCPUs (AMD EPYC).", "r²SCAN+rVV10 single point with Berry-phase polarisation, 9 runs (8 atoms, 7×7×7 k-mesh): 11 to 23 s each on 16 vCPUs (AMD EPYC), summing to 2.6 min.", "Together these used 81 vCPU-minutes."]}}